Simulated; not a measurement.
{"formula": "C12H8F2N2", "space_group": "P2_1/c", "property": "effective masses", "method": {"name": "r²SCAN+rVV10 without spin–orbit coupling or phonons, as the bare bands' conductivity masses, averaged over each edge's carriers at 300 K", "program": "The DFT code and BoltzTraP2 26.3.1"}, "notes": ["A carrier's mass is the harmonic mean over directions.", "The distance to the next band is the least at one k-point, among the states within 0.1 eV of the edge.", "Values are capped at 50 mₑ. A heavier mass is only rough, and the interpolation's noise can make it far too light.", "Coordinates of k are in the reciprocal axes of the conventional cell.", "The remaining notes are on the crystal's structure and ground state.", "In a crystal of molecules, the gap in r²SCAN+rVV10 was typically 35 to 45% narrower than by G₀W₀ in our tests."], "caution": "Some of these results are doubtful; see the notes after them.", "values": {"electron_mass_mₑ": 7.0, "electron_masses_by_direction_mₑ": {"along b": 3.1, "along a": 10, "normal to the ab plane": "over 50"}, "electron_density_of_states_mass_mₑ": 7.6, "effective_density_of_conduction_states_at_300_K_per_cm3": 5.3e+20, "conduction_bottom_at": "zone-boundary point k = (0.5, 0, 0)", "distance_to_the_next_conduction_band_eV": 0.0, "hole_mass_mₑ": 5.6, "hole_masses_by_direction_mₑ": {"along b": 2.8, "along a": 5.7, "normal to the ab plane": "over 50"}, "hole_density_of_states_mass_mₑ": 12, "effective_density_of_valence_states_at_300_K_per_cm3": 1e+21, "valence_top_at": "zone-boundary point k = (0.5, 0, 0)", "distance_to_the_next_valence_band_eV": 0.0}, "structure": {"cell": {"a": 3.747, "b": 5.727, "c": 21.843, "beta": 91.5}, "sites": [["C", "4e", 0.0261, 0.0803, 0.3677], ["C", "4e", 0.0812, 0.1379, 0.4294], ["C", "4e", 0.1343, 0.2317, 0.3222], ["C", "4e", 0.241, 0.149, 0.9454], ["C", "4e", 0.2947, 0.0606, 0.8399], ["C", "4e", 0.3489, -0.004, 0.9006], ["H", "4e", 0.1025, 0.0837, 0.6441], ["H", "4e", 0.0964, 0.1907, 0.2742], ["H", "4e", 0.2741, 0.1066, 0.9933], ["H", "4e", 0.4742, 0.6697, 0.412], ["N", "4e", 0.0368, 0.0254, 0.5275], ["F", "4e", 0.4035, 0.5877, 0.296]], "relaxed_in": "r²SCAN+rVV10", "starting_structure": "a measured one from the Crystallography Open Database"}, "ground_state": {"method": "r²SCAN+rVV10", "program": "dft", "energy_above_hull_meV_per_atom": 378, "magnetic_order": "none"}, "notes_on_the_results": {"notes": ["Electrons, whose edge lies at the zone-boundary point k = (0.5, 0, 0): 3.06 mₑ along b, 10.4 along a and 150 normal to the ab plane, with a harmonic mean of 6.99. Their density-of-states mass, with all bands and valleys, is 7.63 mₑ. Two bands meet at the edge, to within 5 meV.", "Holes, whose edge lies at the zone-boundary point k = (0.5, 0, 0): 2.78 mₑ along b, 5.65 along a and over 400 normal to the ab plane, with a harmonic mean of 5.56. Their density-of-states mass, with all bands and valleys, is 11.8 mₑ. Two bands meet at the edge, to within 5 meV.", "HSE06 puts the valence top at Γ, so the holes' masses may differ from these.", "The remaining notes are on the crystal's structure and ground state.", "Its volume ends 5% smaller than in the measured structure from which it began. The calculation leaves out thermal and zero-point expansion."], "on_the_method": {"known_error": "We have no test on crystals of molecules or on bands as narrow as its electrons' and holes', whose masses depend strongly on the functional, and whose real carriers often hop as small polarons."}}, "run_times": {"this_property": ["r²SCAN+rVV10 single point with band energies, 7 runs (48 atoms, 24 k-points): from 13 s (bands at 39 k-points) to 72 s (bands at 320 k-points) on 16 vCPUs (Intel Xeon), summing to 3.9 min.", "BoltzTraP2, band interpolation and Boltzmann transport (48 atoms, 6 bands, 604 irreducible k-points): 16 s on 4 vCPUs (AMD EPYC).", "Together these used 63 vCPU-minutes."]}}